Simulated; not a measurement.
{"formula": "Ca2HfO4", "space_group": "Pbca", "property": "dielectric response", "method": {"name": "r²SCAN perturbation theory, at 0 K", "program": "dft", "known_error": "In our tests against measurements, in r²SCAN, electronic permittivities under 5, in transition metals' compounds, were typically 10% off (4 crystals), and static ones under 20 were 4% off (85, mostly measured at room temperature)."}, "notes": ["The indices and the reflectance, at normal incidence, hold well below the gap and above the vibrations, and the polarisability is by Clausius and Mossotti's relation. A single permittivity is a mean over directions, and the single index and the reflectance follow from the mean electronic permittivity. The principal indices are listed lowest first, and the birefringence is their spread.", "Tensors have x along a and y in the plane of a and b, and a Born tensor is that of the atom at its site's listed position, with a row for each direction of the field. An element's sites are numbered in the structure's order.", "The listed frequencies are harmonic, at Γ and transverse, with each degenerate set given once. Stability away from Γ wasn't calculated.", "The values leave out spin–orbit coupling.", "The remaining notes are on the crystal's structure and ground state.", "The gap in r²SCAN is typically 20 to 30% too narrow, by our tests."], "caution": "The crystal's structure or ground state is in some doubt; see the notes after the results.", "structure": {"cell": {"a": 5.639, "b": 5.766, "c": 11.841}, "sites": [["Ca", "8c", 0.0107, 0.0551, 0.3452], ["Hf", "4a", 0, 0, 0], ["O", "8c", 0.0955, 0.0416, 0.8321], ["O", "8c", 0.1971, 0.1989, 0.5337]], "relaxed_in": "r²SCAN", "starting_structure": "a calculated one from the Alexandria database"}, "values": {"static_permittivity": 17.9, "electronic_permittivity": 3.72, "ionic_permittivity": 14.2, "refractive_index": 1.93, "principal_refractive_indices": [1.921, 1.931, 1.937], "birefringence": 0.016, "reflectance_below_the_gap": 0.101, "electronic_polarisability_Å3_per_formula_unit": 10.9, "static_permittivity_tensor": [[19.5, 0, 0], [0, 20.7, 0], [0, 0, 13.6]], "electronic_permittivity_tensor": [[3.75, 0, 0], [0, 3.73, 0], [0, 0, 3.69]], "born_charges_e": [{"site": "Ca", "mean": 2.37, "tensor": [[2.33, 0.04, 0.01], [0.09, 2.28, 0.03], [0.16, 0.12, 2.48]]}, {"site": "Hf", "mean": 5.21, "tensor": [[5.46, 0.38, 0.11], [-0.19, 5.39, -0.14], [-0.37, -0.28, 4.79]]}, {"site": "O1", "mean": -2.4, "tensor": [[-2.05, 0.05, 0.22], [0.11, -1.93, -0.02], [0.18, 0.06, -3.24]]}, {"site": "O2", "mean": -2.57, "tensor": [[-3.01, 1.06, 0.05], [1.1, -3.05, 0.11], [0, 0.08, -1.64]]}], "infrared_active_frequencies_cm-1": [66, 97, 120, 131, 143, 149, 167, 173, 187, 213, 219, 221, 226, 252, 260, 272, 273, 275, 284, 303, 321, 333, 340, 360, 394, 397, 438, 487, 490, 503, 516, 530, 593], "permittivity_that_each_adds": [0.13, 1.15, 0.04, 0.05, 0.0, 0.93, 0.05, 0.07, 0.75, 0.36, 0.65, 0.47, 1.73, 0.0, 2.77, 0.14, 0.01, 0.34, 0.15, 0.07, 1.72, 0.03, 0.13, 1.33, 0.01, 0.09, 0.01, 0.01, 0.23, 0.35, 0.21, 0.22, 0.0], "other_optical_frequencies_cm-1": [71, 111, 125, 134, 155, 166, 179, 184, 199, 202, 208, 210, 220, 226, 237, 238, 246, 246, 251, 256, 271, 271, 273, 301, 303, 309, 335, 336, 338, 340, 347, 390, 405, 411, 424, 433, 455, 460, 470, 527, 531, 541, 571, 572, 611, 686, 758, 758], "highest_polar_longitudinal_frequency_cm-1": 681}, "ground_state": {"method": "r²SCAN", "program": "dft", "energy_above_hull_meV_per_atom": 37, "magnetic_order": "none"}, "notes_on_the_results": {"notes": ["Of the 14.2 that the ions add to the mean permittivity, 2.77 comes from the vibration at 260 cm⁻¹ (kinetic energy 69% O and 24% Hf), 1.73 from that at 226 cm⁻¹ (62% O and 31% Hf) and 1.72 from that at 321 cm⁻¹ (70% O and 27% Ca). The lowest vibration that adds 0.1 or more is at 66 cm⁻¹ (72% Hf, 16% O and 12% Ca), and adds 0.13. The polar vibrations' mean frequency, weighted by what each adds and taken over inverse squares, is 195 cm⁻¹.", "The lowest optical vibration's kinetic energy is 72% Hf, 16% O and 12% Ca, and the highest one's 100% O.", "The structure's symmetry forbids piezoelectricity.", "The remaining notes are on the crystal's structure and ground state.", "Another structure of this formula, one from the Materials Project in space group Pbam, lies 34 meV per atom below the crystal."]}, "run_times": {"this_property": ["r²SCAN DFPT Γ-point phonons, permittivity and Born charges with their ground state (28 atoms, 24 k-points, further k-points of its own for the field's response): 68 s on 16 vCPUs (AMD EPYC)."]}}